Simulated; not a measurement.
{"formula": "Sn2P2S6", "space_group": "Pc", "property": "the gap in a hybrid made for molecules, with unscreened exchange at long range", "method": {"name": "a long-range corrected hybrid, starting from the crystal as relaxed in r²SCAN", "program": "dft", "settings": {"hybrid": "LC-wPBE"}, "run_in": "LC-ωPBE", "as_run": ["The DFT code calculated the crystal as relaxed in r²SCAN, with no atom moved, in LC-ωPBE, which has no exact exchange at short range and 100% at long range, on PBE."], "in_general": "CAM-B3LYP (Yanai et al., 2004) and LC-ωPBE (Vydrov and Scuseria, 2006) lack a crystal's screening. Spin–orbit coupling and zero-point motion are left out. Allowing for those, in our tests CAM-B3LYP's gaps were 1 to 3 eV too wide in semiconductors and main-group oxides, and LC-ωPBE's 4 to 5, reaching 5 and 7 with partly filled d shells. CAM-B3LYP was within about 1 eV in alkali halides and alkaline-earth fluorides. The DFT code gives the levels and the moments. Our own scripts find the band edges, taking levels between the k-mesh's points from a like hybrid of shorter range."}, "notes": ["The DFT code calculated the crystal as relaxed in r²SCAN, with no atom moved, in LC-ωPBE, which has no exact exchange at short range and 100% at long range, on PBE."], "values": {"band_gap_by_LC-ωPBE_in_eV": 7.29}, "structure": {"cell": {"a": 6.601, "b": 7.577, "c": 11.885, "beta": 123.88}, "sites": [["Sn", "2a", 0, 0.1042, 0], ["Sn", "2a", 0.4599, 0.3623, 0.5175], ["P", "2a", 0.08, 0.3628, 0.6414], ["P", "2a", 0.3289, 0.1435, 0.7708], ["S", "2a", 0.101, 0.0527, 0.2494], ["S", "2a", 0.3121, 0.4507, 0.1524], ["S", "2a", 0.4889, 0.0681, 0.6723], ["S", "2a", 0.5569, 0.2309, 0.9612], ["S", "2a", 0.8575, 0.2513, 0.4562], ["S", "2a", 0.905, 0.4525, 0.726]], "relaxed_in": "r²SCAN", "starting_structure": "a measured one from the Crystallography Open Database"}, "notes_on_the_results": {"notes": ["Band gap (LC-ωPBE): 7.29 eV, indirect, from a point near k = (0.06, 0.29, −0.07) to a point near k = (0.5, 0.21, −1). The least direct gap is 7.38 eV, at the zone-boundary point k = (0.5, 0, −1). r²SCAN's own gap is 2.38 eV, and its least direct gap is 2.45 eV. Here k is in the reciprocal axes of the conventional cell."]}, "run_times": {"this_calculation": ["LC-ωPBE single point (20 atoms, 24 k-points): 5.7 min on 32 vCPUs (Intel Xeon).", "The DFT code, double-range-separated hybrid single point with band energies (20 atoms, 24 k-points, bands at 9 k-points): 9.1 min on 32 vCPUs (Intel Xeon).", "Together these used 7.9 vCPU-hours."]}}